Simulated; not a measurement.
{"formula": "Zr3NiIr2GaAl2", "space_group": "Amm2", "property": "optical response and colour of a metal", "method": {"name": "r²SCAN", "program": "dft", "known_error": "In our tests on 21 metals, its reflectance near 633 nm missed the measured one by 4 percentage points in the median, but by 19 to 28 in copper, TiN and AuAl₂, and in an earlier test by 38 in VN."}, "notes": ["The spectrum is that of independent particles, without local fields or spin–orbit coupling. The free electrons' damping isn't calculated, but taken as 0.1 eV. The transitions between bands are smeared by 0.1 eV, and their lifetimes, which would smooth peaks and dips, are left out.", "A reflectance is a flat surface's at normal incidence, and the colour is that of its mirror reflection in daylight. They and ε are means over polarisations. The film is free-standing and has that mean ε, and the sunlight is AM1.5G. The sphere is far smaller than the wavelength, and a value for a range is a mean over photon energy. The dip is the lowest clear local minimum from 390 to 750 nm, and its place is only rough.", "The lowest plasmon is taken as the first energy at which ε₁ rises through zero with an ε₂ under 2, or under 5 if that zero is sharp. The strongest peak of energy loss can lie far higher. Over 8 eV ε₁ often grazes zero, so the plasmon can be many eV wide, and another zero could have counted. Its energy hasn't been tested against measurement."], "values": {"unscreened_plasma_energy_of_free_electrons_eV": 3.63, "least_unscreened_plasma_energy_over_polarisations_eV": 1.71, "polarisation_of_plasmon_and_onset": "along a", "lowest_plasmon_eV": 16.82, "interband_onset_eV": null, "reflectance_percent": {"450 nm": 51, "550 nm": 55, "633 nm": 54, "650 nm": 54}, "permittivity_at_633_nm": {"ε1": 5.4, "ε2": 25}, "dip_in_reflectance": {"wavelength_nm": 580, "reflectance_percent": 52}, "interband_ε2": {"0.5 eV": 51, "0.75 eV": 24, "1 eV": 25, "1.25 eV": 28, "1.5 eV": 36, "2 eV": 24, "3 eV": 17, "5 eV": 11}, "colour_CIELAB": {"L*": 79, "a*": -4, "b*": 2, "C*": 4}, "sunlight_absorbed_by_an_opaque_piece_percent": 43, "daylight_through_a_10_nm_film_percent": 17, "width_of_hyperbolic_range_eV": 0.0, "absorption_of_a_small_sphere_in_water_um2_per_um3": {"400 to 700 nm": 12, "700 to 1350 nm": 4.2}, "mean_interband_ε2_from_800_to_2500_nm": 30}, "structure": {"cell": {"a": 3.458, "b": 12.253, "c": 7.122}, "sites": [["Zr", "2a", 0, 0, 0], ["Zr", "4d", 0, 0.2002, 0.3921], ["Ni", "2a", 0, 0, 0.5944], ["Ir", "4e", 0.5, 0.1685, 0.0907], ["Ga", "2b", 0.5, 0, 0.3445], ["Al", "4e", 0.5, 0.1231, 0.7193]], "relaxed_in": "r²SCAN", "starting_structure": "a calculated one from the Open Quantum Materials Database"}, "ground_state": {"method": "r²SCAN", "program": "dft", "energy_above_hull_meV_per_atom": 19, "magnetic_order": "none"}, "notes_on_the_results": {"notes": ["The free electrons' plasma energy is 3.63 eV (5.8 along a, 1.7 along b and 1.8 along c). The plasmon is given for light polarised along a, where the crystal conducts best. That polarisation's ε₁ first rises through zero at 1.24 eV, but with an ε₂ of 19 that is too damped to count as a plasmon. The lowest zero that is sharp, or has little loss, is the plasmon at 16.82 eV.", "Up to 8 eV, the mean ε₂ of the transitions between bands has a local peak of 37 at 1.5 eV. For light polarised along a, the ε₂ of the transitions between bands is already over 1 at 0.3 eV, the lowest energy that is looked at, so no onset is given. A clear window, in which it stays under 1 just above the plasmon, is looked for only where the plasmon lies under 5 eV.", "At 633 nm, depending on the polarisation, it reflects 53% along a, 54% along b and 55% along c, a contrast of 3 points by the unrounded values.", "The absorption of a small sphere of it in water has no strong, clear peak between 0.5 and 5 eV, but rises to 47 μm² per μm³ by 5 eV. The sphere's plasmon needs ε₁ near −3.5 and a small ε₂.", "From 0.3 eV, the lowest energy that is looked at, to 1.23 eV, ε₁ is negative for one polarisation and positive for another, and that is the widest of several such stretches. But to count as hyperbolic it has to be larger in size than ε₂ in both, and no such range is 0.05 eV wide. Within that stretch it comes nearest at 0.88 eV, where ε is −24 + 14i along a, 26 + 29i along b and 21 + 30i along c."]}, "run_times": {"this_property": ["r²SCAN single point with independent-particle optics (9 atoms, 396 k-points, 99-point k-mesh for the optics, 132 bands, k·p interpolation between the k-points): 89 s on 4 vCPUs (AMD EPYC)."]}}